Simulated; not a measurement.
{"formula": "SrNb2O6", "space_group": "P2_1/c", "property": "point defect", "of": {"defect": "F on O's site", "site": ["O", "4e", 0.2486, 0.1408, 0.3711]}, "method": {"name": "HSE06 supercell at one k-point, with the atoms held where r²SCAN left them after a search in PBEsol, and corrected for its size", "program": "VASP 6.6.1, with our DFT code for the band gap and the permittivities, and pydefect 0.10.1 for the correction", "known_error": "Twenty donors' levels were 0.13 eV from measured ones on average, but the eight deeper than 0.1 eV were 0.3 off and the worst 1.2."}, "notes": ["Charges from +1 to −1 were calculated, in a supercell of 72 atoms whose images lie 9.5 Å apart. There, at one mean-value k-point, away from Γ, VASP relaxed ten defect structures with PBEsol, and then, with r²SCAN, the best at each charge that the defect held. A relaxation stops, often at its first step in the second functional, once it is predicted to gain under 4 meV more in the first or 8 meV in the second, and that gain is counted. One that runs out of steps may have up to 50 meV left. The size correction (after Kumagai and Oba) uses a static permittivity of 16 to 51 by axis. Of three sites it is on the one that is lowest at a charge of +1, by 0.20 and 0.43 eV in PBEsol. Its other charges were started only there, and on another site its levels may differ. Of the six sites that O has, only three were calculated.", "Only the nearest neighbours are listed, so longer bonds may be left out.", "In such a compound of Nb, HSE06's gap may be too wide as well as too narrow, and the levels' depths err with it.", "The remaining notes are on the crystal's structure and ground state.", "In a wide-gap oxide of Ti, V, Nb, Ta, Mo or W, the gap in r²SCAN is typically 0 to 15% below the measured edge of absorption, by our tests."], "caution": "Some of these results are doubtful; see the notes after them.", "structure": {"cell": {"a": 7.717, "b": 5.601, "c": 11.046, "beta": 90.32}, "sites": [["Sr", "4e", 0.2499, 0.0352, 0.0391], ["Nb", "4e", 0.0122, 0.5258, 0.144], ["Nb", "4e", 0.4765, 0.0336, 0.3573], ["O", "4e", 0.0336, 0.7187, 0.9743], ["O", "4e", 0.0483, 0.6373, 0.712], ["O", "4e", 0.2486, 0.1408, 0.3711], ["O", "4e", 0.2508, 0.0328, 0.6462], ["O", "4e", 0.4491, 0.6421, 0.7129], ["O", "4e", 0.4668, 0.7195, 0.9743]], "relaxed_in": "r²SCAN", "starting_structure": "a measured one from the Crystallography Open Database"}, "values": {"host_band_gap_eV": 4.53, "stable_charges": [1, 0], "further_charges_may_be_stable": true, "transition_levels": [{"charges": "+1/0", "above_valence_band_eV": null, "below_conduction_band_eV": null}]}, "ground_state": {"method": "r²SCAN", "program": "our DFT code", "energy_above_hull_meV_per_atom": 0, "magnetic_order": "none"}, "notes_on_the_results": {"notes": ["VASP then ran HSE06 on two of the defect's structures and on the perfect cell, with the atoms held. Those are the states that were stable in r²SCAN or might become so, and the hybrid hasn't tested any other charge. The valence-band top is the perfect cell's highest level, moved by r²SCAN's step from its k-point to the true top, and the gap of 4.5 eV is HSE06's by our DFT code.", "A carrier is widely spread in the hybrid. In so small a cell its exchange with itself and the size correction then make its level too deep, so that isn't settled.", "As the Fermi level rises through the gap, the defect's charge goes from +1 to 0. (+1/0) isn't settled, and came out 4.15 eV above the valence-band top and 0.38 eV below the conduction-band bottom. No negative state was found to be stable in the gap (but no starting structure put a second electron into the first one's distortion).", "Counting from the valence-band top, the study from r²SCAN's energies, in the same gap, has (+1/0) at 4.08 eV. That study's energy at a charge of 0 isn't plain r²SCAN's, whose self-interaction tends to spread a carrier. The trapped electron's energy is taken from its orbital, as calculated in the same structure without that carrier.", "At a charge of +1, it has 2 Nb at 2.15 to 2.22 Å and 1 Sr at 2.54 Å, where O had 2 Nb at 1.87 to 2.12 Å and 1 Sr at 2.60 Å. At a charge of 0, with one unpaired electron and 64% of the atoms' spin on two Nb, it has 2 Nb at 2.15 to 2.20 Å and 1 Sr at 2.53 Å, where O had 2 Nb at 1.87 to 2.12 Å and 1 Sr at 2.60 Å.", "At a charge of 0 a carrier has a wide orbital, which in so small a cell gains up to 0.14 eV too much by exchange with itself, so it may be bound that much less. With self-interaction taken out, the study in r²SCAN traps an electron 0.45 eV from the conduction-band bottom, at a charge of 0. Methods can differ by half an eV or more on such a carrier, even on one structure.", "At a charge of −1 the extra electrons spread widely from each of the search's usual starting structures that settled in PBEsol, whose conduction band lies too low. So four distorted starting structures were relaxed again at a k-point where that band lies 0.07 eV higher. None gave a settled structure with those electrons localised in the gap. A DX centre isn't ruled out."]}, "run_times": {"this_property": ["Our DFT code, r²SCAN single point, 2 runs (36 atoms): 22 s (24 k-points) and 54 s (90 k-points) on 4 vCPUs (Intel Xeon 6975P-C).", "Our DFT code, HSE06 single point (36 atoms, 18 k-points): 1.7 min on 16 vCPUs (AMD EPYC 9R45).", "Our DFT code, r²SCAN single point with band energies (36 atoms, 48 k-points, bands at 4 k-points): 35 s on 4 vCPUs (Intel Xeon 6975P-C).", "Our DFT code, r²SCAN DFPT Γ-point phonons, permittivity and Born charges with their ground state (36 atoms, 24 k-points, further k-points of its own for the field's response): 7 s on one H100 GPU.", "pydefect, finite-size charge corrections, 13 runs: 2 to 3 s each on 4 vCPUs, summing to 29 s.", "Its runs, timed or not, include those on the perfect crystal, and the semilocal search for the defect's structures."]}}